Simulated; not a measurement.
{"formula": "Cs2Ge3Cl8", "space_group": "C2/m", "property": "spin–orbit splittings at the band edges", "method": {"name": "r²SCAN with spin–orbit coupling", "program": "dft", "known_error": "In our tests on 11 semiconductors with no atom heavier than tellurium, r²SCAN's split-off energies were typically 5% under the measured ones (in Carrier and Wei, arXiv:cond-mat/0403409), while its gaps are usually too narrow, and its spin splittings have had only one test against measurement (Sakano et al., arXiv:1205.3005)."}, "notes": ["The bands, and so the gap, were made self-consistent with spin–orbit coupling, with no atom moved.", "The crystal has an inversion, which with time reversal keeps every level twofold, so no band's spins are split.", "Coordinates of k are in the reciprocal axes of the conventional cell.", "The remaining notes are on the crystal's structure and ground state.", "The gap of a halide in r²SCAN+rVV10 is typically 25 to 35% too narrow, by our tests."], "caution": "The crystal's structure or ground state is in some doubt; see the notes after the results.", "values": {"r²SCAN_gap_without_the_coupling_eV": 3.07, "r²SCAN_gap_with_the_coupling_eV": 3.06, "valence_top_at": "near k = (0.11, 0.44, −0.5)", "conduction_bottom_at": "near k = (0.42, 0.5, −0.5)", "valence_spin_splitting_meV": 0, "valence_spin_splitting_coefficient_α_eV_Å": 0, "conduction_spin_splitting_meV": 0, "conduction_spin_splitting_coefficient_α_eV_Å": 0}, "structure": {"cell": {"a": 16.065, "b": 7.284, "c": 7.26, "beta": 106.94}, "sites": [["Cs", "4i", 0.262, 0, 0.8004], ["Ge", "2a", 0, 0, 0], ["Ge", "4h", 0, 0.2439, 0.5], ["Cl", "4i", 0.1199, 0, 0.3469], ["Cl", "4i", 0.4051, 0, 0.5446], ["Cl", "8j", 0.0892, 0.2499, 0.866]], "relaxed_in": "r²SCAN+rVV10", "starting_structure": "a calculated one from the Alexandria database"}, "ground_state": {"method": "r²SCAN+rVV10", "program": "dft", "energy_above_hull_meV_per_atom": 105, "magnetic_order": "none"}, "notes_on_the_results": {"notes": ["Without the coupling, neither edge is a threefold level that lies clear of the other bands, so no split-off energy is given.", "The remaining notes are on the crystal's structure and ground state.", "The crystal's relaxation moved far from the starting structure."]}, "run_times": {"this_property": ["r²SCAN single point, 2 runs (13 atoms): 14 s (30 k-points) and 30 s (96 k-points) on 4 vCPUs (Intel Xeon).", "r²SCAN single point with band energies, 2 runs (13 atoms, 30 k-points): 13 s (bands at 39 k-points) and 14 s (bands at 76 k-points) on 16 vCPUs (Intel Xeon).", "r²SCAN+SOC single point with band energies (13 atoms, 30 k-points, with a search for the band edges over many further k-points): 23 s on 16 vCPUs (Intel Xeon).", "Together these used 16 vCPU-minutes."]}}